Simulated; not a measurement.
{"material": "Cr(110) on MgTiO₃(10−14) (ilmenite structure)", "family": "metal films on oxides and halides", "design": {"metal": "Cr(110)", "substrate": "MgTiO3(10-14)"}, "interface": "Cr(110) on MgTiO₃(10−14) (ilmenite structure)", "metal_structure": "bcc", "model": "A clean film on a clean face, at 0 K. It is strained to a common cell with at least six of its atoms to a layer, and never to a smaller one or a multiple of that, even where the two lattices match, so it usually meets the face at many different sites. The work of adhesion is the work to part them, or twice the metal's surface energy if that is less. The contact angle follows from it by the Young–Dupré equation.", "method": "r²SCAN+rVV10 with PAW at 450 eV, in our DFT code. The learned potential PET-MAD searched for the face's reconstruction and the film's placing, and DFT relaxed the lowest that it found, with the ceramic's lower half held and the film's outer layers rigid. There is no dipole correction. Each material's crystal and surface energy, and an insulator's band edges, were calculated once beforehand, and aren't among this design's timed runs.", "check_against_measurements": {"summary": "The work of adhesion was compared with published wetting, mostly read at second hand (Harding 1970, Ogino 1973, Li 1992, Gladkikh 2015, and others). Nearly all is of liquid drops, whose works were divided by 0.78, the median ratio of the liquids' measured tensions to the calculated surface energies. On 46 pairs, changes were 0.73 J/m² off, against 0.84 for predicting none, but changes of substrate alone were no better than predicting none, and Fe, Co and Ni on silica came out about 1 J/m² too low. So the least change is supported only for a change of metal. A single contact angle, fitted to all pairs, does better, at 0.60. Pairs that reacted in the laboratory were left out, though some are allowed here, such as Ti on MgO. The angle was not scored, and the height and the barrier are unchecked. Three pairs that were found later, on Y₂O₃ and BaTiO₃, were missed by 0.4 to 0.6 J/m², and leave those figures nearly as they are. Only 16 of the listed crystals were compared, so the rest are unchecked, as are films of Sb, Bi and compounds.", "properties": {"work of adhesion": {"bar": "missed, with an error in a change of 0.73 J/m² where at most 0.45 was allowed, and 73% of signs right where 80% were needed", "least_change_taken_as_resolved": "0.8 J/m²"}}, "failed": {"a work of adhesion's change between two substrates": "an error in a change of 0.68 J/m², against a bar of 0.45 and 0.60 for predicting no change"}}, "warnings": ["A barrier below about 1 eV may be no barrier at all, since r²SCAN's Fermi level stops near its own conduction edge, which lies up to 0.8 eV below HSE06's.", "This method makes chromium far too magnetic, with 2.4 to 2.8 μB inside test films and a lattice constant of 2.945 Å in our DFT code, and 2.7 μB and 2.950 Å for the crystal in VASP, against a measured 0.62 μB and 2.884 Å (as quoted by Harris-Lee et al. 2021, arXiv:2103.02532). Held nonmagnetic, in cells of other strains, its surface energy was a quarter higher, and its work to part about 0.1 J/m² higher on three oxides and 1.0 higher on one nitride. So its values needn't be real chromium's.", "The pair was screened for reactions by a potential with no spin, which can miss this metal's.", "There is no Hubbard U, and no spin unless the metal is a magnet, so electrons that pass to the oxide's cations are poorly described."], "work_of_adhesion_J_per_m2": 1.94, "work_to_part_J_per_m2": 1.94, "work_to_part_before_sides_relax_J_per_m2": 2.69, "work_to_part_by_PET_MAD_J_per_m2": 1.86, "given_back_as_sides_relax_J_per_m2": {"film": 0.15, "ceramic": 0.6}, "contact_angle_degrees": 112, "metal_surface_energy_J_per_m2": 3.13, "ceramic_surface_energy_mean_of_both_faces_J_per_m2": 1.35, "first_layer_above_highest_ceramic_atom_angstrom": 1.25, "first_layer_to_nearest_ceramic_atom": {"Cr–O": {"least_angstrom": 2.02, "mean_angstrom": 2.25, "film_atoms": 6, "film_atoms_near_the_least": 5, "near_means_within_angstrom": 0.35}, "Cr–Mg": {"least_angstrom": 2.8, "mean_angstrom": 3.38, "film_atoms": 6, "film_atoms_near_the_least": 3, "near_means_within_angstrom": 0.35}, "Cr–Ti": {"least_angstrom": 2.68, "mean_angstrom": 3.26, "film_atoms": 6, "film_atoms_near_the_least": 1, "near_means_within_angstrom": 0.35}}, "in_the_top_angstrom_of_a_cell_of_the_bare_face": "3 O and 1 Ti", "area_angstrom2": 37.5, "film_principal_strains": [0.0297, -0.0113], "angle_as_laid_between_film_shortest_in_plane_bond_and_face_shortest_repeat_degrees": 0.0, "k_mesh": [5, 4, 1], "electron_barrier_with_HSE06_edges_eV": 0.99, "ceramic_HSE06_gap_on_its_mesh_eV": 5.34, "barrier_range_over_the_middle_atoms_eV": 0.14, "barrier_definition": "The bulk's HSE06 conduction edge, lined up on the electrostatic potential at the slab's middle atoms, less the slab's r²SCAN+rVV10 Fermi level. The range is the span of those atoms' line-ups. That span is between single sites of a thin, relaxed slab, and isn't the mean's error. In 173 test designs the innermost atoms alone moved the mean by at most about 0.25 eV.", "bulk_HSE06_and_r2SCAN_edges_seconds_on_16_CPUs": 20, "crystals": ["MgTiO₃ is indexed in R-3, with a = 5.043 Å, c = 13.833 Å, as DFT relaxed it. It started from the Crystallography Open Database's entry 9003758, which PET-MAD relaxed first."], "structure_relaxed_by_PET_MAD": {"cell_angstrom": [[2.833, 4.172, 0.0], [-6.145, 4.172, 0.0], [0.0, 0.0, 28.834]], "elements": ["O", "O", "O", "Mg", "Ti", "Ti", "Mg", "O", "O", "O", "O", "O", "O", "Mg", "Ti", "Ti", "Mg", "O", "O", "O", "O", "O", "O", "Mg", "Ti", "Ti", "Mg", "O", "O", "O", "O", "O", "O", "Mg", "Ti", "Ti", "Mg", "O", "O", "O", "Cr", "Cr", "Cr", "Cr", "Cr", "Cr", "Cr", "Cr", "Cr", "Cr", "Cr", "Cr", "Cr", "Cr", "Cr", "Cr", "Cr", "Cr", "Cr", "Cr", "Cr", "Cr", "Cr", "Cr"], "positions_angstrom": [[-0.934, 2.451, 5.5], [-3.63, 3.218, 6.184], [1.459, 4.124, 6.15], [-5.586, 3.898, 6.618], [-2.428, 1.843, 6.478], [0.164, 3.041, 6.797], [-2.908, 4.89, 7.056], [-0.916, 4.713, 7.119], [-4.874, 5.633, 7.176], [-1.518, 2.239, 8.0], [-2.752, 6.767, 8.139], [0.715, 3.43, 8.873], [-3.309, 4.28, 8.94], [-1.298, 3.95, 9.203], [-4.438, 6.082, 9.178], [-1.737, 7.272, 9.631], [-1.51, 1.04, 9.638], [-5.668, 4.873, 9.895], [-0.72, 5.748, 9.95], [-3.394, 6.539, 10.678], [-1.357, 2.782, 10.856], [-4.032, 3.566, 11.617], [0.926, 4.448, 11.63], [-3.235, 8.271, 11.913], [-3.016, 2.042, 11.891], [-0.31, 3.247, 12.321], [-3.422, 5.38, 12.348], [-1.416, 5.033, 12.639], [0.679, 1.716, 12.715], [-1.993, 2.551, 13.393], [-3.277, 7.101, 13.627], [0.193, 3.698, 14.285], [-3.77, 4.638, 14.37], [-1.797, 4.282, 14.558], [1.231, 2.197, 14.702], [-2.098, 7.55, 15.058], [0.827, 5.458, 14.932], [-0.072, 0.975, 15.319], [-1.112, 5.97, 15.389], [-3.741, 6.873, 16.25], [-0.846, 5.364, 17.294], [2.361, 5.603, 17.272], [-0.944, 9.538, 17.521], [0.783, 7.58, 17.506], [0.885, 3.415, 17.404], [-2.435, 7.614, 17.599], [-0.827, 7.512, 19.342], [2.148, 7.561, 19.32], [-3.881, 7.599, 19.364], [0.722, 5.462, 19.294], [-2.408, 9.68, 19.314], [-2.265, 5.458, 19.303], [-0.763, 5.473, 21.251], [2.23, 5.473, 21.251], [-0.923, 9.645, 21.251], [0.654, 7.559, 21.252], [0.814, 3.387, 21.252], [-2.339, 7.559, 21.252], [-0.843, 7.559, 23.334], [2.15, 7.559, 23.334], [-3.836, 7.559, 23.334], [0.734, 5.473, 23.334], [-2.419, 9.645, 23.334], [-2.259, 5.473, 23.334]]}, "structure_relaxed_by_DFT": {"cell_angstrom": [[2.833, 4.172, 0.0], [-6.145, 4.172, 0.0], [0.0, 0.0, 28.834]], "elements": ["O", "O", "O", "Mg", "Ti", "Ti", "Mg", "O", "O", "O", "O", "O", "O", "Mg", "Ti", "Ti", "Mg", "O", "O", "O", "O", "O", "O", "Mg", "Ti", "Ti", "Mg", "O", "O", "O", "O", "O", "O", "Mg", "Ti", "Ti", "Mg", "O", "O", "O", "Cr", "Cr", "Cr", "Cr", "Cr", "Cr", "Cr", "Cr", "Cr", "Cr", "Cr", "Cr", "Cr", "Cr", "Cr", "Cr", "Cr", "Cr", "Cr", "Cr", "Cr", "Cr", "Cr", "Cr"], "positions_angstrom": [[-0.934, 2.451, 5.5], [-3.63, 3.218, 6.184], [1.459, 4.124, 6.15], [-5.586, 3.898, 6.618], [-2.428, 1.843, 6.478], [0.164, 3.041, 6.797], [-2.908, 4.89, 7.056], [-0.916, 4.713, 7.119], [-4.874, 5.633, 7.176], [-1.518, 2.239, 8.0], [-2.752, 6.767, 8.139], [0.715, 3.43, 8.873], [-3.309, 4.28, 8.94], [-1.298, 3.95, 9.203], [-4.438, 6.082, 9.178], [-1.737, 7.272, 9.631], [-1.51, 1.04, 9.638], [-5.668, 4.873, 9.895], [-0.72, 5.748, 9.95], [-3.394, 6.539, 10.678], [-1.357, 2.782, 10.856], [-4.031, 3.569, 11.595], [0.922, 4.452, 11.606], [-3.242, 8.283, 11.9], [-3.007, 2.045, 11.901], [-0.308, 3.251, 12.325], [-3.408, 5.372, 12.335], [-1.409, 5.043, 12.634], [0.675, 1.719, 12.671], [-1.98, 2.559, 13.389], [-3.281, 7.107, 13.566], [0.22, 3.72, 14.279], [-3.767, 4.642, 14.321], [-1.797, 4.304, 14.582], [1.296, 2.22, 14.643], [-2.132, 7.59, 15.006], [0.843, 5.484, 14.93], [-0.028, 0.992, 15.312], [-1.13, 6.029, 15.358], [-3.748, 6.831, 16.224], [-0.806, 5.421, 17.31], [2.346, 5.537, 17.292], [-0.924, 9.46, 17.531], [0.684, 7.485, 17.526], [0.917, 3.423, 17.492], [-2.413, 7.493, 17.666], [-0.835, 7.476, 19.602], [2.172, 7.508, 19.563], [-3.837, 7.511, 19.633], [0.746, 5.421, 19.561], [-2.406, 9.595, 19.586], [-2.25, 5.393, 19.594], [-0.752, 5.414, 21.68], [2.241, 5.414, 21.68], [-0.912, 9.586, 21.68], [0.664, 7.5, 21.68], [0.824, 3.328, 21.68], [-2.328, 7.5, 21.68], [-0.832, 7.5, 23.762], [2.161, 7.5, 23.762], [-3.825, 7.5, 23.762], [0.744, 5.414, 23.762], [-2.408, 9.586, 23.762], [-2.248, 5.414, 23.762]]}, "run_times": ["search of a film's placings with PET-MAD (64 atoms): 57 s on 16 vCPUs (Intel Xeon).", "r²SCAN+rVV10 relaxation of a slab in our DFT code, 6 runs (24 to 64 atoms): 28 to 448 s each on 16 vCPUs (AMD EPYC, Intel Xeon).", "r²SCAN+rVV10 levels of a slab in our DFT code (64 atoms): 80 s on 16 vCPUs (AMD EPYC)."]}